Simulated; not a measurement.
{"formula": "FeRu4ZnGa2", "space_group": "P4/mmm", "property": "plasma frequency and Fermi velocity", "method": {"name": "r²SCAN", "program": "The DFT code and BoltzTraP2 26.3.1", "known_error": "In our tests on 28 metals, its plasma frequencies missed the measured ones by 13% in the median and were mostly too high, most of all in the magnets Fe and FeSn, at 1.7 and 2.6 times the measured."}, "notes": ["BoltzTraP2 interpolated the bands from 8547 irreducible k-points. The sums over the Fermi surface are at 300 K, without spin–orbit coupling, averaged over magnetic domains. The plasma frequency is Drude's, unscreened. All electrons are taken to have one mean free path λ, which isn't calculated. Correlations that make electrons heavier are left out.", "These are the figures of the magnetic order that is given, and can change much with that order.", "The remaining notes are on the crystal's structure and ground state.", "r²SCAN puts the magnetic metals Cr, Fe and Co too low in energy beside many of their compounds, so one that has been made can seem unstable, most of all where that element is among its competing phases.", "r²SCAN can give a metal moments that are too large, or that the real one lacks, and can choose the wrong order."], "values": {"plasma_frequency_eV": 4.13, "rms_fermi_velocity_1e5_m_per_s": 3.16, "resistivity_times_mean_free_path_1e-16_ohm_m2": 10.3, "lowest_plasma_frequency_eV": 3.76, "highest_plasma_frequency_eV": 4.31, "resistivity_times_mean_free_path_along_best_axis_1e-16_ohm_m2": 9.82, "resistivity_times_mean_free_path_along_worst_axis_1e-16_ohm_m2": 11.6}, "structure": {"cell": {"a": 4.21, "c": 5.988}, "sites": [["Fe", "1a", 0, 0, 0], ["Ru", "4i", 0, 0.5, 0.2461], ["Zn", "1d", 0.5, 0.5, 0.5], ["Ga", "1b", 0, 0, 0.5], ["Ga", "1c", 0.5, 0.5, 0]], "relaxed_in": "r²SCAN", "starting_structure": "a calculated one from the Open Quantum Materials Database"}, "ground_state": {"method": "r²SCAN", "program": "dft", "energy_above_hull_meV_per_atom": 43, "magnetic_order": "antiferromagnetic"}, "notes_on_the_results": {"notes": ["The plasma frequency is 4.31 eV in the ab plane and 3.76 along c, with a root mean square of 4.13. On their own k-mesh, these sums have 0.87 states per eV and atom at the Fermi level.", "The resistivity times λ is 9.82 × 10⁻¹⁶ Ω m² in the ab plane and 11.6 along c, with a harmonic mean of 10.3."]}, "run_times": {"this_property": ["r²SCAN single point with band energies, 37 runs (16 atoms, 432 k-points, spin-polarised): from 33 s (bands at 72 k-points) to 1.7 min (bands at 450 k-points) on 16 vCPUs (AMD EPYC), summing to 49 min.", "BoltzTraP2, band interpolation and Boltzmann transport, 5 runs (16 atoms, 26 bands): from 7 s (72 irreducible k-points) to 88 s (3,048 irreducible k-points) on 4 vCPUs (AMD EPYC), summing to 2.2 min.", "BoltzTraP2, band interpolation and Boltzmann transport (16 atoms, 26 bands, 8,547 irreducible k-points): 4.8 min on 32 vCPUs (Intel Xeon).", "Together these used 16 vCPU-hours."]}}